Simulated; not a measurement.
{"material": "amorphous SiO₂/largely crystalline HfO₂ with an oxide layer of 75% Zr and 25% Pr", "family": "dipole layers between amorphous silica and largely crystalline hafnia", "design": {"dopant": "Pr", "codopant": "Zr", "share": 75}, "added_cations_1e14_per_cm2": {"Pr": 1.81, "Zr": 5.44}, "method": "Learned potentials made this structure. NEP89 quenched the two films, and PET-MAD relaxed them, and then, with every mass set to 25 u, melted the middle of the stack at 5000 K, held it at 3200 K for 4.5 ps, cooled it to 1400 K in 9 ps and then to 100 K, and relaxed it. r²SCAN in our DFT code at 500 eV (PAW, Γ point, dipole correction) then relaxed it for up to 12 steps, towards 0.12 eV/Å. Atoms tagged 0 stayed where the potentials put them, and those tagged 2 moved as one body. The undoped stacks' and crystalline oxides' values were calculated beforehand in our DFT code, with the same PAW files. A threshold shift is the vacuum step of a blank, which is the same stack with a layer of HfO₂, less this stack's. The learned potential is poor for open 4f shells, so it melted La in place of Pr, and only the DFT relaxation tells the two apart. There Pr is trivalent, with its 4f electrons held in the core, so their levels are left out of the gap.", "check_against_measurements": "This method missed its check: for six elements, differences between mean shifts were 0.32 V off, where 0.25 was allowed and predicting no change gives 0.44. That supports a large change's direction, and not its size. The other quantities are unchecked. No measured shift was compared for Pr. No measured shift was compared for Zr.", "limits": "There is no silicon channel, gate metal or fixed charge, and the layer was put at the interface by hand. The potentials have no explicit long-range electrostatics. PET-MAD's energies favour large dipoles more than r²SCAN's do, so it probably exaggerates differences between layers. The slab's free faces can set its gap. The melt's height is fixed by an assumed volume for each oxide, which the added thickness mostly repeats.", "note": "This is one small glass. Its step scatters from glass to glass by 0.6 to 1.2 V, depending on the layer, so only the mean of many is a prediction. A state's shares are as our DFT code divides it among the atoms, and another division would give other shares.", "caution": "Some of these results are doubtful; see the notes after them.", "zero_of_the_shifts": "The blank only adds HfO₂ to HfO₂, which should shift nothing, yet its vacuum step lies 0.26 ± 0.05 V from that of the stack with no layer, for an unknown cause. So the zero of these shifts is unsure by about that much, and those from the blank were mostly more negative than the measured ones.", "threshold_shift_of_all_cells_V": {"mean": -0.261, "standard_error": 0.068, "cells": 128, "mean_from_the_stack_with_no_layer": 0.004}, "r2SCAN": {"vacuum_step_hafnia_less_silica_eV": 0.217, "slab_gap_eV": 3.355, "highest_filled_state_shares": {"Si": 0.0, "O": 0.94, "Hf": 0.06, "Zr": 0.0, "Pr": 0.0}, "lowest_empty_state_shares": {"Si": 0.03, "O": 0.31, "Hf": 0.02, "Zr": 0.63, "Pr": 0.01}, "threshold_shift_V": -1.377, "largest_force_left_eV_per_angstrom": 0.1, "dopants": {"Pr": {"effective_coordination_number": 6.23, "oxygen_bond_angstrom": 2.491, "share_of_its_oxygens_on_Si": 0.25, "share_of_its_oxygens_on_Hf": 0.75}, "Zr": {"effective_coordination_number": 5.33, "oxygen_bond_angstrom": 2.091, "share_of_its_oxygens_on_Si": 0.28, "share_of_its_oxygens_on_Hf": 0.62}}, "Si_O_Si_bridges": 45, "oxygens_on_one_Si": 7, "O_O_bonds": 0}, "structure_from_the_learned_potentials": {"cell_angstrom": [10.5, 10.5, 30.0], "elements": "Si Si O O Si O Si O Si Si O O O O O O Si O O Si O O Si O O O O O Si O O O O Si O O Si Si O O Si O Si Si O O Si Si O O O O O O Si O O O O O O O Si O O Si O Si Si O O Si O O O O O O Hf O Hf O O O Hf O O O O O O O Hf O O Hf O O O Hf O Hf Hf Hf Hf O Hf O Hf Hf O Hf O O O O O Hf O O Hf Hf O O Hf Hf O O O O O O O O O Hf Hf O O O Hf O Hf Hf O O Zr O O O O Pr O O O Zr O Pr Zr O O Zr O O O Zr Zr", "tags": "01010000111000011101111001001111111001100001110001010110001110011110111022211112211121111122122211112122122121122121211221212111121112221121111211111111111111111111111", "positions_angstrom": [[4.026, 0.804, 6.338], [8.077, 4.212, 11.747], [7.85, 9.579, 5.492], [7.377, 6.925, 9.987], [6.425, 9.243, 6.25], [7.815, 1.216, 8.706], [9.622, 6.257, 6.167], [5.628, 2.714, 8.985], [4.49, 8.253, 10.551], [2.553, 2.404, 11.084], [1.429, 5.838, 12.363], [0.784, 2.546, 5.647], [5.471, 4.987, 5.698], [0.204, 5.222, 5.467], [9.85, 6.064, 7.786], [4.982, 7.676, 9.123], [6.993, 2.203, 9.784], [1.921, 9.526, 9.289], [6.724, 6.075, 7.759], [6.083, 6.47, 9.136], [0.226, 4.635, 10.105], [3.609, 3.482, 10.467], [0.608, 4.615, 11.708], [9.876, 7.841, 5.82], [8.093, 5.905, 5.658], [4.468, 9.849, 10.72], [2.8, 4.302, 5.586], [1.184, 4.244, 7.66], [7.107, 7.108, 11.564], [6.559, 1.492, 11.188], [1.383, 6.684, 9.042], [1.943, 1.724, 9.738], [7.222, 3.312, 12.747], [4.628, 3.94, 9.298], [5.399, 5.223, 9.914], [3.598, 0.368, 7.872], [8.024, 10.09, 8.616], [1.551, 8.059, 9.9], [5.557, 7.653, 11.685], [4.524, 2.376, 6.182], [1.084, 0.961, 5.95], [5.212, 10.276, 5.866], [9.383, 9.387, 6.062], [9.329, 9.014, 11.324], [9.583, 4.445, 12.276], [3.08, 1.188, 11.999], [1.238, 4.073, 6.048], [2.177, 0.593, 8.66], [4.113, 4.438, 7.839], [5.287, 0.373, 13.074], [6.049, 7.687, 5.851], [2.95, 7.668, 10.824], [2.629, 0.649, 5.47], [8.431, 9.597, 10.103], [6.299, 1.778, 12.839], [6.734, 9.429, 7.852], [9.28, 9.691, 7.667], [1.032, 0.646, 7.538], [7.896, 3.541, 10.258], [1.439, 3.226, 11.907], [0.204, 8.289, 10.814], [10.432, 10.447, 5.369], [4.257, 4.004, 6.282], [9.931, 2.79, 16.78], [7.224, 5.607, 12.203], [9.729, 9.875, 14.08], [9.651, 10.126, 12.456], [0.467, 5.274, 8.68], [4.014, 10.365, 12.23], [8.33, 7.979, 12.116], [0.427, 8.815, 14.358], [6.55, 6.152, 6.165], [5.519, 9.816, 23.819], [7.985, 8.397, 22.477], [2.969, 9.939, 23.932], [4.685, 1.155, 18.448], [9.261, 0.968, 19.091], [0.284, 1.124, 21.995], [6.651, 0.927, 18.748], [10.492, 9.967, 23.975], [9.821, 1.393, 23.622], [4.137, 6.283, 16.973], [2.597, 2.244, 15.57], [4.344, 5.736, 13.477], [9.588, 4.73, 23.49], [5.191, 4.016, 15.838], [4.203, 6.882, 20.011], [5.459, 4.971, 21.758], [6.698, 6.289, 15.325], [0.142, 5.138, 21.758], [3.08, 6.597, 23.86], [8.009, 4.545, 22.306], [10.345, 2.658, 18.856], [0.584, 3.056, 23.769], [8.454, 6.422, 23.95], [6.74, 10.001, 22.249], [5.479, 9.12, 15.781], [3.358, 9.092, 12.973], [0.597, 5.645, 15.598], [3.832, 8.291, 16.575], [5.548, 1.34, 22.014], [5.914, 7.946, 19.648], [4.224, 8.279, 23.371], [1.914, 3.052, 22.243], [8.416, 2.005, 15.544], [2.736, 8.306, 21.956], [1.625, 10.002, 22.326], [1.29, 2.852, 20.259], [4.276, 1.093, 23.623], [2.996, 1.65, 19.492], [5.488, 8.299, 21.721], [9.646, 8.072, 23.527], [0.394, 6.482, 23.831], [7.276, 6.506, 20.405], [2.814, 4.844, 22.016], [8.372, 9.304, 14.736], [5.801, 1.783, 24.631], [7.257, 4.378, 19.962], [6.764, 9.83, 20.099], [8.671, 3.002, 24.331], [6.95, 6.371, 22.433], [10.31, 5.864, 19.755], [8.059, 0.912, 22.901], [3.831, 2.965, 20.712], [4.343, 4.98, 23.525], [5.975, 5.444, 17.11], [1.979, 7.862, 17.673], [7.284, 1.298, 14.073], [6.981, 2.45, 19.88], [3.5, 3.057, 23.694], [4.322, 8.865, 18.518], [0.142, 9.648, 16.987], [7.85, 4.879, 17.935], [5.572, 6.809, 23.807], [2.754, 1.188, 22.102], [1.707, 6.506, 22.262], [1.338, 0.835, 16.195], [9.242, 4.044, 19.924], [6.032, 4.335, 24.311], [8.124, 3.936, 15.188], [2.685, 8.223, 19.54], [5.514, 4.703, 18.96], [9.461, 9.546, 18.525], [6.861, 2.85, 23.392], [2.882, 10.107, 16.091], [9.194, 7.136, 16.466], [9.355, 5.003, 16.475], [7.75, 9.625, 17.618], [9.805, 7.733, 19.309], [5.128, 2.75, 13.565], [1.449, 1.481, 18.068], [2.621, 4.523, 16.311], [3.035, 3.71, 18.382], [6.491, 7.322, 17.811], [6.986, 1.618, 16.844], [5.943, 4.622, 14.058], [1.746, 6.367, 20.108], [4.792, 1.214, 15.547], [2.919, 7.056, 13.135], [2.184, 10.106, 20.122], [0.303, 8.227, 21.95], [7.307, 8.237, 16.049], [10.111, 0.82, 14.831], [0.275, 4.869, 18.107], [2.593, 7.363, 15.072], [3.745, 4.774, 19.933], [0.643, 7.705, 16.027]]}, "structure_after_r2SCAN": {"cell_angstrom": [10.5, 10.5, 30.0], "elements": "Si Si O O Si O Si O Si Si O O O O O O Si O O Si O O Si O O O O O Si O O O O Si O O Si Si O O Si O Si Si O O Si Si O O O O O O Si O O O O O O O Si O O Si O Si Si O O Si O O O O O O Hf O Hf O O O Hf O O O O O O O Hf O O Hf O O O Hf O Hf Hf Hf Hf O Hf O Hf Hf O Hf O O O O O Hf O O Hf Hf O O Hf Hf O O O O O O O O O Hf Hf O O O Hf O Hf Hf O O Zr O O O O Pr O O O Zr O Pr Zr O O Zr O O O Zr Zr", "tags": "01010000111000011101111001001111111001100001110001010110001110011110111022211112211121111122122211112122122121122121211221212111121112221121111211111111111111111111111", "positions_angstrom": [[4.026, 0.804, 6.338], [7.994, 4.163, 11.756], [7.85, 9.579, 5.492], [7.379, 6.893, 9.979], [6.425, 9.243, 6.25], [7.815, 1.216, 8.706], [9.622, 6.257, 6.167], [5.628, 2.714, 8.985], [4.483, 8.226, 10.554], [2.525, 2.397, 11.072], [1.286, 5.828, 12.319], [0.784, 2.546, 5.647], [5.471, 4.987, 5.698], [0.204, 5.222, 5.467], [9.85, 6.064, 7.786], [4.981, 7.663, 9.12], [6.966, 2.17, 9.788], [1.928, 9.52, 9.274], [6.724, 6.075, 7.759], [6.078, 6.458, 9.138], [0.157, 4.63, 10.086], [3.596, 3.469, 10.463], [0.515, 4.57, 11.689], [9.876, 7.841, 5.82], [8.093, 5.905, 5.658], [4.413, 9.819, 10.708], [2.8, 4.302, 5.586], [1.184, 4.244, 7.66], [7.114, 7.079, 11.556], [6.49, 1.423, 11.154], [1.391, 6.666, 9.025], [1.927, 1.741, 9.71], [7.047, 3.291, 12.69], [4.622, 3.93, 9.301], [5.389, 5.213, 9.913], [3.598, 0.368, 7.872], [8.024, 10.09, 8.616], [1.56, 8.048, 9.877], [5.581, 7.662, 11.672], [4.524, 2.376, 6.182], [1.084, 0.961, 5.95], [5.212, 10.276, 5.866], [9.383, 9.387, 6.062], [9.326, 8.979, 11.295], [9.51, 4.331, 12.276], [3.018, 1.157, 11.965], [1.238, 4.073, 6.048], [2.177, 0.593, 8.66], [4.113, 4.438, 7.839], [5.204, 0.284, 13.066], [6.049, 7.687, 5.851], [2.944, 7.625, 10.791], [2.629, 0.649, 5.47], [8.41, 9.564, 10.089], [6.207, 1.698, 12.804], [6.734, 9.429, 7.852], [9.28, 9.691, 7.667], [1.032, 0.646, 7.538], [7.858, 3.499, 10.263], [1.401, 3.216, 11.88], [0.206, 8.281, 10.771], [10.432, 10.447, 5.369], [4.257, 4.004, 6.282], [9.771, 2.647, 16.747], [7.194, 5.58, 12.188], [9.61, 9.766, 14.048], [9.611, 10.086, 12.432], [0.467, 5.274, 8.68], [3.925, 10.317, 12.211], [8.376, 7.9, 12.083], [0.299, 8.688, 14.306], [6.55, 6.152, 6.165], [5.384, 9.611, 23.744], [7.849, 8.192, 22.401], [2.834, 9.735, 23.857], [4.524, 0.984, 18.366], [9.113, 0.796, 19.013], [0.148, 0.922, 21.921], [6.485, 0.744, 18.674], [10.357, 9.762, 23.9], [9.685, 1.188, 23.547], [3.995, 6.144, 16.894], [2.45, 2.124, 15.537], [4.216, 5.694, 13.358], [9.452, 4.526, 23.414], [5.001, 3.909, 15.757], [4.072, 6.678, 19.906], [5.326, 4.765, 21.673], [6.537, 6.15, 15.241], [0.002, 4.937, 21.678], [2.945, 6.392, 23.785], [7.874, 4.34, 22.23], [10.21, 2.48, 18.8], [0.449, 2.851, 23.694], [8.318, 6.218, 23.875], [6.605, 9.796, 22.174], [5.348, 9.004, 15.718], [3.222, 9.062, 12.93], [0.475, 5.501, 15.535], [3.721, 8.163, 16.543], [5.413, 1.136, 21.938], [5.775, 7.756, 19.588], [4.088, 8.074, 23.296], [1.778, 2.847, 22.168], [8.279, 1.86, 15.522], [2.601, 8.101, 21.881], [1.49, 9.798, 22.251], [1.149, 2.649, 20.201], [4.14, 0.888, 23.548], [2.839, 1.43, 19.454], [5.342, 8.102, 21.638], [9.511, 7.867, 23.452], [0.258, 6.278, 23.756], [7.142, 6.314, 20.325], [2.679, 4.64, 21.94], [8.234, 9.192, 14.655], [5.666, 1.578, 24.556], [7.119, 4.192, 19.88], [6.64, 9.639, 20.014], [8.536, 2.798, 24.256], [6.814, 6.166, 22.358], [10.162, 5.687, 19.684], [7.924, 0.708, 22.826], [3.694, 2.751, 20.64], [4.208, 4.775, 23.45], [5.826, 5.295, 17.05], [1.844, 7.695, 17.605], [7.275, 1.218, 13.946], [6.831, 2.264, 19.79], [3.365, 2.852, 23.619], [4.174, 8.707, 18.486], [0.009, 9.486, 16.928], [7.716, 4.757, 17.861], [5.437, 6.604, 23.732], [2.618, 0.983, 22.027], [1.572, 6.302, 22.187], [1.225, 0.683, 16.143], [9.096, 3.849, 19.838], [5.897, 4.131, 24.236], [7.991, 3.784, 15.147], [2.537, 8.022, 19.478], [5.378, 4.499, 18.86], [9.32, 9.381, 18.454], [6.726, 2.645, 23.316], [2.776, 9.979, 16.049], [9.044, 6.987, 16.369], [9.224, 4.86, 16.413], [7.624, 9.472, 17.523], [9.682, 7.556, 19.209], [5.012, 2.631, 13.535], [1.313, 1.298, 18.012], [2.467, 4.392, 16.279], [2.853, 3.573, 18.344], [6.333, 7.181, 17.72], [6.795, 1.456, 16.764], [5.769, 4.552, 13.997], [1.6, 6.176, 20.037], [4.645, 1.094, 15.527], [2.778, 7.016, 13.102], [2.014, 9.905, 20.056], [0.163, 8.015, 21.874], [7.168, 8.1, 15.973], [9.992, 0.687, 14.823], [0.146, 4.72, 18.033], [2.467, 7.268, 15.025], [3.623, 4.574, 19.885], [0.506, 7.559, 15.972]]}, "notes_on_the_results": {"known_limit": "Where our DFT code holds a lanthanide's 4f shell in the core, it uses pslibrary's PAW files with an added f projector. That projector was set by agreement with VASP, so a repeat in VASP isn't wholly independent. "}, "run_times": ["melt and quench of 2 cells with the learned potential PET-MAD, 64 runs (167 atoms): 2,138 to 7,939 s each on 4 vCPUs (AMD EPYC, Intel Xeon).", "r²SCAN relaxation in our DFT code, 128 runs (167 atoms): 136 to 1,283 s each on 16 vCPUs (AMD EPYC, Intel Xeon).", "HSE06 single point in our DFT code, 4 runs (167 atoms): 531 to 1,352 s each on 16 vCPUs (AMD EPYC, Intel Xeon)."]}